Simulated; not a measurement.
{"formula": "Nb5W4Rh", "space_group": "P4/mmm", "property": "electric field gradients and quadrupole couplings", "method": {"name": "r²SCAN", "program": "dft", "known_error": "In our tests on 74 crystals, 83 quadrupole couplings of various elements lay typically 10% from the measured ones, and within 25% four times in five, though small ones can be far off."}, "notes": ["Spin–orbit coupling is left out, which can move the gradients at and beside W. In our tests it moved some heavy elements' by next to nothing, and Bi's in Bi₂Se₃ by over half."], "caution": "Some of these results are doubtful; see the notes after them.", "values": {"sites": null}, "structure": {"cell": {"a": 3.228, "c": 16.021}, "sites": [["Nb", "1a", 0, 0, 0], ["Nb", "2g", 0, 0, 0.2023], ["Nb", "2g", 0, 0, 0.4003], ["W", "2h", 0.5, 0.5, 0.1003], ["W", "2h", 0.5, 0.5, 0.3033], ["Rh", "1d", 0.5, 0.5, 0.5]], "relaxed_in": "r²SCAN", "starting_structure": "a calculated one from the Alexandria database"}, "ground_state": {"method": "r²SCAN", "program": "dft", "energy_above_hull_meV_per_atom": 54, "magnetic_order": "none"}, "notes_on_the_results": {"notes": ["The gradients are for atoms at rest. Vzz is the tensor's principal value of largest size, in 10²¹ V/m², and η its asymmetry. C_Q is the size of eQVzz/h, for ⁹³Nb, which has spin 9/2 and Q = −320 mb (Stone, IAEA, INDC(NDS)-0833, 2021). A site's number counts its element's sites in the structure's order. None is given as a value, since a gradient at Nb didn't settle.", "The gradient at Nb1 didn't settle, since its Vzz of about +0.10 changes by 0.32 on a coarser mesh of k-points.", "The gradient at Nb2 didn't settle, since its Vzz of about −0.74 changes by 0.25 on a coarser mesh of k-points.", "At Nb3, Vzz = +1.52 along c and η = 0, so ⁹³Nb has C_Q = 11.8 MHz and its highest NQR line at 1.96 MHz. A coarser mesh of k-points changes it by 6%.", "By Löwdin's projections, Nb3's d orbitals hold 4.22 electrons, and dxy + dx²−y² − (dxz + dyz)/2 − dz² is +0.02, with z along the axis of Vzz. These counts move charge from anions to cations, so they compare only between sites with like neighbours, and to about 0.03 electron. A positive imbalance makes Vzz more positive, but uneven p orbitals, which aren't counted, often outweigh it.", "Vzz at other sites: W1 +0.03, W2 +6.64, Rh −8.45. Vzz at W1 is unsure, since it changes much with the k-points.", "At another element's site that isn't called unsure, a coarser mesh of k-points may change the gradient by up to a quarter, or by 0.04 × 10²¹ V/m² where it is small."]}, "run_times": {"this_property": ["r²SCAN single point with electric field gradients, 2 runs (10 atoms): 10 s (1,176 k-points) and 15 s (2,400 k-points) on 16 vCPUs (AMD EPYC).", "r²SCAN single point (10 atoms, 512 k-points): 21 s on 4 vCPUs (AMD EPYC).", "Together these used 8.1 vCPU-minutes."]}}